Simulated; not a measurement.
{"formula": "Sc4SbN2S", "space_group": "P-6m2", "property": "Bader charges", "method": {"name": "r²SCAN, with Bader's analysis of the density", "program": "our DFT code", "known_error": "In our tests on over 100 crystals, our DFT code's and VASP's mean charges of an element differed by 0.01 e in the median, and by about 0.3 e at most, in perchlorates, where our DFT code's match a calculation with all the electrons."}, "notes": ["Sites are numbered by element in the order of the structure's list, and are given only where an element's atoms differ by 0.05 e or more.", "A Bader charge is not an oxidation state: in a salt it's usually smaller, and in an alloy it also counts how the atoms share the space.", "Our own script averages the atoms' charges, and gives any maximum of the density on a bond between two like atoms of a non-metal or metalloid to those atoms.", "Electrons between the atoms, as in an electride, count as an atom's unless the density has a maximum there.", "The values leave out spin–orbit coupling."], "structure": {"cell": {"a": 3.354, "c": 12.82}, "sites": [["Sc", "2g", 0, 0, 0.3638], ["Sc", "2h", "1/3", "2/3", 0.1804], ["Sb", "1a", 0, 0, 0], ["N", "2i", "2/3", "1/3", 0.2709], ["S", "1d", "1/3", "2/3", 0.5]], "relaxed_in": "r²SCAN", "starting_structure": "a calculated one from the Open Quantum Materials Database"}, "values": {"mean_charges_e": {"Sc": 1.65, "Sb": -1.11, "N": -2.03, "S": -1.44}, "charges_of_unlike_sites_e": {"Sc1": 1.71, "Sc2": 1.59}, "mean_basin_volumes_Å3": {"Sc": 10.2, "Sb": 30.6, "N": 15.5, "S": 22.4}}, "ground_state": {"method": "r²SCAN", "program": "our DFT code", "energy_above_hull_meV_per_atom": 142, "magnetic_order": "none"}, "run_times": {"this_property": ["Our DFT code, r²SCAN single point with Bader charges (8 atoms, 900 k-points): 28 s on 4 vCPUs (Intel Xeon)."]}}